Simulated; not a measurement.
{"formula": "MgTe", "space_group": "Fm-3m", "property": "phonon spectrum", "method": {"name": "harmonic phonons by finite displacements in r²SCAN+rVV10", "program": "The DFT code for the forces and phonopy 4.13 for the interpolation, with our own scripts for the force constants and sums", "known_error": "In our tests of r²SCAN on insulators without moments, the highest optical frequency at Γ, without any longitudinal shift, was typically 1.3% from the measured one (91 crystals) and the entropy at 298 K 1.2% (62), with nine in ten within about 6 and 4%, but one soft polar mode was 30% too low."}, "notes": ["The force constants are from frozen waves at 11 distinct wavevectors, on a superlattice that is at least 20 Å across.", "The LO–TO splitting is from Born charges and ε∞ found by perturbation theory with r²SCAN.", "The optical frequencies at Γ are without the shift of the longitudinal modes.", "The sums over the modes are given whether or not the crystal survives to each temperature, and leave out anharmonicity and thermal expansion.", "An instability between the calculated wavevectors could be missed, as could a weak one to a uniform strain.", "The Debye temperature is that of a Debye spectrum with the same mean frequency, and can lie far from the usual one, which rests on the sound waves.", "The dispersion's lines are in the reciprocal axes of the conventional cell, and run from Γ up to the wave that doubles the primitive cell. A point with * is interpolated, which is least sure for the lowest branches, and can make a real mode imaginary. At ζ = 0 the longitudinal modes have their shift for that direction.", "The values leave out spin–orbit coupling.", "The remaining notes are on the crystal's structure and ground state.", "Without spin–orbit coupling, a narrow gap in r²SCAN+rVV10 of a compound of Sb, Te, Hg or Tl can be too wide as well as too narrow.", "With spin–orbit coupling a gap in r²SCAN+rVV10 is usually too narrow, so it needn't be nearer the real one than the gap without."], "caution": "The crystal's structure or ground state is in some doubt; see the notes after the results.", "values": {"has_imaginary_modes": false, "highest_frequency_cm-1": 286, "optical_frequencies_at_gamma_cm-1": [152, 152, 152], "highest_longitudinal_frequency_at_gamma_cm-1": 258, "frequencies_at_zone_boundary_cm-1": {"X": [51, 51, 81, 164, 164, 178], "L": [65, 65, 127, 168, 168, 286]}, "dispersion_cm-1": {"(ζ, 0, 0)": {"ζ = 0": [0, 0, 0, 152, 152, 258], "ζ = 1/4*": [33, 33, 60, 155, 155, 251], "ζ = 1/2": [51, 51, 106, 159, 159, 208], "ζ = 3/4*": [52, 52, 103, 163, 163, 178], "ζ = 1": [51, 51, 81, 164, 164, 178]}, "(ζ, ζ, 0)": {"ζ = 0": [0, 0, 0, 152, 152, 258], "ζ = 1/4": [47, 48, 78, 155, 157, 256], "ζ = 1/2": [68, 76, 116, 163, 166, 235], "ζ = 3/4": [68, 82, 99, 162, 175, 194], "ζ = 1": [51, 51, 81, 164, 164, 178]}, "(ζ, ζ, ζ)": {"ζ = 0": [0, 0, 0, 152, 152, 258], "ζ = 1/8*": [31, 31, 53, 154, 154, 259], "ζ = 1/4*": [55, 55, 94, 158, 158, 264], "ζ = 3/8*": [64, 64, 119, 165, 165, 278], "ζ = 1/2": [65, 65, 127, 168, 168, 286]}}, "density_of_states": {"bin_width_cm-1": 20, "percent_of_modes": [0, 1, 6, 20, 12, 11, 1, 5, 29, 4, 3, 3, 4, 1, 0]}, "mean_frequency_cm-1": 132, "mean_frequency_by_element_cm-1": {"Mg": 175, "Te": 90}, "debye_temperature_of_the_mean_frequency_K": 254, "widest_gap_cm-1": 25, "branch_groups": [{"branches": 3, "range_cm-1": [0, 127], "kinetic_energy_percent": {"Te": 89, "Mg": 11}}, {"branches": 3, "range_cm-1": [152, 286], "kinetic_energy_percent": {"Mg": 89, "Te": 11}}], "zero_point_energy_meV_per_atom": 24.6, "vibrational_free_energy_meV_per_atom": {"50 K": 24, "100 K": 18, "200 K": -6, "298 K": -41, "600 K": -194, "1000 K": -456}, "vibrational_entropy_J_per_K_mol_atoms": {"50 K": 5.4, "100 K": 15.4, "200 K": 29.9, "298 K": 39.3, "600 K": 56.4, "1000 K": 69.0}, "isochoric_heat_capacity_J_per_K_mol_atoms": {"50 K": 10.1, "100 K": 18.3, "200 K": 22.9, "298 K": 24.0, "600 K": 24.7, "1000 K": 24.9}, "isochoric_specific_heat_at_298_K_J_per_g_K": 0.316, "mean_on_site_force_constant_N_per_m": {"Mg": 47, "Te": 71}, "rms_displacement_along_one_axis_at_298_K_Å": {"Mg": 0.124, "Te": 0.101}, "rms_displacement_along_one_axis_at_0_K_Å": {"Mg": 0.067, "Te": 0.041}}, "measured": ["Measured on MgTe (hexagonal, P63mc): standard entropy 74.5 J/(mol K) (298 K).", "Measured on MgTe (phase not stated): standard entropy 74.48 J/(mol K) (298.15 K).", "Measured on MgTe (phase not stated): zone-centre LO phonon 292 cm⁻¹ (300 K, Raman spectroscopy).", "Measured on MgTe (phase not stated): zone-centre TO phonon 235 cm⁻¹ (300 K, Raman spectroscopy)."], "structure": {"cell": {"a": 5.926}, "sites": [["Mg", "4a", 0, 0, 0], ["Te", "4b", 0.5, 0.5, 0.5]], "relaxed_in": "r²SCAN+rVV10", "starting_structure": "a calculated one from the Materials Project"}, "ground_state": {"method": "r²SCAN+rVV10", "program": "dft", "energy_above_hull_meV_per_atom": 36, "magnetic_order": "none"}, "notes_on_the_results": {"notes": ["The zone's boundary is listed only where a wave doubles the cell. The softest mode there has 78% of its kinetic energy on Te and 22% on Mg, and moves the atoms mostly across the wavevector. Mg moves furthest.", "The remaining notes are on the crystal's structure and ground state.", "The crystal lies 36 meV per atom above another structure of this formula, a measured one (COD 1538744) in space group P6_3mc."]}, "run_times": {"this_property": ["r²SCAN+rVV10 single point, 6 runs: from 6 s (2 atoms, 8×8×8 k-mesh) to 17 s (4 atoms, 256 k-points) on 4 vCPUs (Intel Xeon), summing to 75 s.", "r²SCAN+rVV10 single point, 11 runs: from 9 s to 26 s (both of those: 16 atoms, 64 k-points) on 16 vCPUs, summing to 2.5 min.", "r²SCAN DFPT permittivity and Born charges with their ground state (2 atoms, 7×7×7 k-mesh, further k-points of its own for the field's response): 13 s on 4 vCPUs (Intel Xeon).", "phonopy, phonon spectrum and thermal properties from given force constants (2 atoms): 1 s on 4 vCPUs (AMD EPYC).", "phonopy, phonon density of states from given force constants (2 atoms): 2 s on 4 vCPUs (AMD EPYC).", "phonopy, phonon dispersion from given force constants (2 atoms): 1 s on 4 vCPUs (AMD EPYC).", "Together these used 46 vCPU-minutes."]}}